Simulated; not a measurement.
{"formula": "Ga2O3", "space_group": "R-3c", "property": "core-level binding energy in X-ray photoemission", "of": {"line": "O 1s"}, "method": {"name": "HSE06 without the valence electrons' spin–orbit coupling, with a core electron taken out of one atom in a supercell of 80 atoms, and the valence electrons relaxed (ΔSCF)", "program": "dft", "known_error": "In our tests without moments, this calculation in HSE06 missed 25 measured lines of B to Ti by 0.45 eV on average, mostly on the low side."}, "notes": ["The hole leaves the supercell charged. The DFT code adds 0.57 eV for its periodic images, with the electrons' permittivity of 3.9 to 4.0 that it gives in r²SCAN.", "Counted from the valence band's top, an energy tells as much of that top as of the atom's charge, and a spectrum that is counted from the Fermi level would lie higher.", "The energies are the calculation's own, with no measured line to set their scale. In the supercell, the DFT code's search for a lower state of the electrons was off. Satellites, vibrations and surfaces are left out.", "The remaining notes are on the crystal's structure and ground state.", "The measured crystal that matches it was made under high pressure, and may be only metastable at normal pressure.", "A real form can lie above another if it is made at high pressure or temperature. DFT can also misrank two forms, as r²SCAN puts rutile above anatase, and hcp Co above bcc.", "The gap in r²SCAN is typically 20 to 30% too narrow, by our tests."], "caution": "The crystal's structure or ground state is in some doubt; see the notes after the results.", "values": {"binding_energy_from_the_valence_band_top_eV": 526.78, "counted_from": "the valence band's top"}, "structure": {"cell": {"a": 4.985, "c": 13.441}, "sites": [["Ga", "12c", 0, 0, 0.1446], ["O", "18e", 0.3036, 0, 0.25]], "relaxed_in": "r²SCAN", "starting_structure": "a measured one from the Crystallography Open Database"}, "ground_state": {"method": "r²SCAN", "program": "dft", "energy_above_hull_meV_per_atom": 18, "magnetic_order": "none"}, "notes_on_the_results": {"notes": ["The same calculation in plain r²SCAN gives 528.24 eV. Part of that difference is the core's own, and alike in all of the element's crystals.", "The remaining notes are on the crystal's structure and ground state.", "The crystal lies 18 meV per atom above another structure of this formula, a measured one (COD 2004987) in space group C2/m."]}, "run_times": {"this_property": ["HSE06 single point (10 atoms, 72 k-points): 10 s on 16 vCPUs (AMD EPYC).", "r²SCAN DFPT permittivity and Born charges with their ground state (10 atoms, 98 k-points, 98-point k-mesh for the density and further k-points of its own for the field's response): 15 s on 4 vCPUs (AMD EPYC).", "pydefect, image-charge correction: 1 s on 4 vCPUs (AMD EPYC).", "HSE06 ΔSCF core-level binding energy from a ground state and a spin-polarised core-hole run (80 atoms, 9 k-points): 34 min on 16 vCPUs (AMD EPYC).", "r²SCAN single point (10 atoms, 72 k-points): 4 s on 4 vCPUs (AMD EPYC).", "r²SCAN ΔSCF core-level binding energy from a ground state and a spin-polarised core-hole run (80 atoms, 9 k-points): 97 s on 16 vCPUs (AMD EPYC).", "Together these used 9.7 vCPU-hours."]}}